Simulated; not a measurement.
{"step": "acac* + HCOOH* → Hacac* + HCOO*", "abbreviations": {"Hacac": "acetylacetone (enol), C5H8O2", "acac": "acetylacetonate, C5H7O2"}, "face": "Mo(110)", "about": "Part of a network of reactions for the thermal atomic layer deposition of Mo on itself. The slab was cut from the crystal at rev-vdW-DF2's lattice (a = 3.149 Å), and is 6.7 Å thick, with its lowest 50% of atoms held. In rev-vdW-DF2's tests of this slab with Cl, CO and an adatom, a finer k-mesh than the energies' moved an energy of adsorption by up to 0.03 eV (1.5%), a wider cell (where the site was the same) by 0.02 eV (0.8%), and more held layers by 0.02 eV (0.9%), where the percentages are of those energies' mean size. ", "method": "Plane-wave PAW DFT in our DFT code. rev-vdW-DF2 made the structures and vibrations, from starts that learned potentials proposed, and r²SCAN+rVV10, optB88-vdW and RPBE are single points on those structures. optB88-vdW is close kin to rev-vdW-DF2, so their agreement shows little, and RPBE has no dispersion, so it binds large fragments too weakly. A star marks what is adsorbed. Each fragment is alone in its cell on a clean face, where a film that grows is crowded and rough. Energies are electronic, with no zero-point energy unless they say so. The slab is Mo100, with its lowest 50 atoms held, in a cell of 1.75 nm² by 25 Å, with a dipole correction. Its k-mesh is 2×2 shifted for structures and 3×3 for energies, which are extrapolated from a Gaussian smearing of 0.2 eV. Each energy had a search for lower electronic states. rev-vdW-DF2's also tested for a magnet, and the other methods have spin only where it found one. Wavenumbers are with the slab held still, so by the reduced mass the stretch of a bond to one of its atoms is too low, by up to about half where that atom is much the lighter. Reactants and products are each at their lowest found, and apart, from runs that aren't among those timed here. Atoms count as bonded within 1.22 times the sum of their covalent radii plus 0.1 Å, and hollows of different stacking aren't told apart.", "search": "The learned potential PET-MAD began 18 scans and 40 guesses with the bonds half made, and refined the lowest, which it also tried at 24 other places. Another learned potential climbed from 32 copies of the lowest tops. DFT tried 3 of the lowest paths, and a lower one may exist. Moves between sites and conformers are taken to be faster than the step. One calculator jumped between all these structures, which is the likely cause of any warning on its trajectory's energy.", "known_errors": ["Against 15 barriers of small molecules on Ru, Rh, Ir and NiAl, derived from measurements (three are those of functionals that match molecular beams, one of them RPBE), the mean absolute error was 0.41 eV (46% of the mean size) in rev-vdW-DF2, 0.50 (55%) in r²SCAN+rVV10, 0.35 (39%) in optB88-vdW and 0.16 (18%) in RPBE. On average rev-vdW-DF2 put the 7 from the gas 0.56 eV (77%) too low, the 5 splittings on the surface 0.29 eV (31%) too low and the 3 recombinations 0.28 eV (22%) too high. In rev-vdW-DF2, 29 differences between them of over 0.2 eV (0.87 on average) were 58% off, and 86% had the right sign. So rev-vdW-DF2 missed our pass mark (0.2 eV and 25%, with differences under 50% off and 85% right in sign). RPBE met it. Trends between faces are barely tested. No measured case had a halogen, a precursor or a large ligand, or was on Mo or a silicide.", "A random 162 steps were searched again on PET-MAD alone, about three times as hard and from another seed. In rev-vdW-DF2 its top was over 0.1 eV lower (about 14% of a typical barrier) in 24, and that much higher in 11. Only 10 of the lower ones were converged saddles that lead to the products, and those were at most 0.5 eV lower.", "As a test of the program alone, VASP made r²SCAN+rVV10 single points on the same structures for 1099 steps of smaller fragments without spin. Its barriers differed from our DFT code's by a mean 0.004 eV (0.6% of their mean size), and by at most 0.03."], "outcome": "The top is a saddle that was converged on DFT's forces, with a negative curvature along its mode. DFT relaxations from its two sides gave the structures before and after it. Those could stop at 0.05 eV/Å, so either may be a shelf and no true minimum.", "top_above_the_reactants_eV": {"rev-vdW-DF2": 0.46, "r²SCAN+rVV10": 0.5, "optB88-vdW": 0.51, "RPBE": 0.62, "range": "0.16 eV, 31% of their mean size (0.05 eV without RPBE)"}, "reaction_energy_eV": {"rev-vdW-DF2": 0.1, "r²SCAN+rVV10": 0.05, "optB88-vdW": 0.25, "RPBE": 0.2, "range": "0.20 eV, 133% of their mean size (0.20 eV without RPBE)", "signs": "agree"}, "rates": {"about": "By transition-state theory, at kT/h over the highest in free energy of the top and the two sides, with no tunnelling, diffusion or count of equivalent paths. Where two fragments meet, a constant is per site, and is to be multiplied by both coverages. The adsorbate's atoms vibrate harmonically on a rigid slab, with imaginary modes and those under 50 cm⁻¹ raised to that, which understates the entropy of what is loosely bound.", "°C": [200, 300, 400], "forward": {"rev-vdW-DF2_zero_point_change_to_the_top_eV": -0.12, "rev-vdW-DF2_prefactor_over_the_top_at_300_°C_per_s": "1.8e+12", "log10_rate_constant_per_s": {"rev-vdW-DF2": [8.7, 9.3, 9.7], "r²SCAN+rVV10": [8.2, 9.0, 9.5], "optB88-vdW": [8.1, 8.9, 9.4], "RPBE": [6.9, 7.9, 8.5], "range": [1.8, 1.4, 1.2], "range_without_RPBE": [0.6, 0.4, 0.3]}}, "backward": {"rev-vdW-DF2_zero_point_change_to_the_top_eV": -0.09, "rev-vdW-DF2_prefactor_over_the_top_at_300_°C_per_s": "9.1e+12", "log10_rate_constant_per_s": {"rev-vdW-DF2": [10.0, 10.5, 11.0], "r²SCAN+rVV10": [9.1, 9.8, 10.3], "optB88-vdW": [11.1, 11.5, 11.7], "RPBE": [9.3, 10.0, 10.5], "range": [2.0, 1.7, 1.4], "range_without_RPBE": [2.0, 1.7, 1.4]}}}, "in_rev-vdW-DF2": {"apart": {"acac*": "C to 1 Mo (×2); O to 2 Mo (×2); C to 2 Mo", "HCOOH*": "O to 2 Mo; C to 1 Mo; O to 1 Mo", "Hacac*": "H to 1 Mo (×2); C to 2 Mo (×2); O to 1 Mo (×2); C to 1 Mo (×2)", "HCOO*": "O to 2 Mo (×2); C to 2 Mo"}, "along_the_path": {"before": {"eV_against_the_top_on_the_structures_mesh": -0.51, "parting_O18–H19_Å": 0.99, "forming_O6–H19_Å": 1.99, "bonded": "C to 1 Mo (×3); O to 2 Mo (×2); C to 2 Mo; O to 3 Mo; O to 1 Mo"}, "top": {"eV_against_the_top_on_the_structures_mesh": 0.0, "parting_O18–H19_Å": 1.44, "forming_O6–H19_Å": 1.11, "bonded": "C to 1 Mo (×3); O to 2 Mo (×2); C to 2 Mo; O to 3 Mo; O to 1 Mo"}, "after": {"eV_against_the_top_on_the_structures_mesh": -0.14, "parting_O18–H19_Å": 2.3, "forming_O6–H19_Å": 0.99, "bonded": "C to 1 Mo (×3); O to 2 Mo (×2); C to 2 Mo; O to 3 Mo; O to 1 Mo"}}, "at_the_top": {"bonds_to_the_slab_Å": {"C5–Mo(s)": [2.28], "O6–Mo(s)": [2.18, 2.23], "C7–Mo(s)": [2.45, 2.52], "C9–Mo(s)": [2.23], "O14–Mo(s)": [2.12, 2.17], "O15–Mo(s)": [2.13, 2.24, 2.29], "C16–Mo(s)": [2.15], "O18–Mo(s)": [2.18]}, "own_bonds_Å": {"C1–C5": 1.51, "C5–O6": 1.48, "C5–C7": 1.48, "C7–C9": 1.47, "C9–C10": 1.51, "C9–O14": 1.41, "O15–C16": 1.47, "C16–O18": 1.38}, "bader_charge_e": -2.65, "bader_charges_e": {"C1": 0.04, "C5": 0.15, "O6": -1.13, "C7": -0.24, "C9": 0.3, "C10": 0.04, "O14": -1.08, "O15": -1.06, "C16": 0.67, "O18": -1.1}, "work_function_eV": {"clean": 4.84, "with_it": 4.3}, "d_band_centre_of_the_bonded_atoms_when_clean_eV": -0.2, "largest_move_of_a_slab_atom_Å": 0.15, "wavenumbers_cm-1": "669i 108 124 140 148 186 199 216 235 246 255 268 288 341 351 356 368 407 439 444 485 511 541 564 627 663 753 769 839 890 972 995 1010 1019 1037 1055 1102 1149 1167 1200 1248 1346 1349 1353 1404 1419 1424 1426 1779 2892 2897 2946 2967 2969 3013 3019 3036", "structure_Å": "C1 0.00 0.00 3.25; H2 -0.28 -0.54 4.17; H3 0.93 0.55 3.44; H4 -0.78 0.74 3.02; C5 0.19 -0.95 2.09; O6 -1.10 -1.58 1.72; C7 1.33 -1.89 2.16; H8 2.14 -1.49 2.77; C9 1.37 -3.35 2.09; C10 2.13 -4.11 3.16; H11 1.54 -4.14 4.09; H12 2.31 -5.15 2.84; H13 3.10 -3.63 3.37; O14 0.20 -4.01 1.67; O15 -5.52 -1.41 1.48; C16 -4.18 -1.15 2.02; H17 -4.29 -0.62 2.98; O18 -3.41 -2.30 2.10; H19 -2.05 -1.86 2.23; Mo(s) 1.21 -0.38 0.14; Mo(s) -0.66 -2.98 0.04; Mo(s) -1.54 -0.32 -0.01; Mo(s) 2.25 -2.86 0.11; Mo(s) 0.40 -5.47 0.07; Mo(s) -6.01 -2.93 0.06; Mo(s) -6.95 -0.30 0.07; Mo(s) -4.21 -0.26 0.07; Mo(s) -3.26 -3.00 0.04"}}, "notes": ["Whatever has over nine atoms other than H is in a wider cell than the rest. Each energy is taken against its own cell's clean slab."], "run_times": ["a search for a fragment's poses with the learned potential PET-MAD (114 atoms): 614 s on 16 vCPUs (AMD EPYC).", "a search for a step's saddles with the learned potential PET-MAD (119 atoms): 1,132 s on 16 vCPUs (AMD EPYC).", "rev-vdW-DF2 search for a saddle and its ends in our DFT code, with the learned potential PET-MAD choosing the steps (119 atoms): 1,567 s on 16 vCPUs (AMD EPYC).", "rev-vdW-DF2 relaxation of a slab in our DFT code (100 atoms): 112 s on 16 vCPUs (AMD EPYC).", "rev-vdW-DF2 single point on a slab in our DFT code, with a search for lower electronic states, 3 runs (100 to 119 atoms): 64 to 648 s each on 16 vCPUs (AMD EPYC).", "r²SCAN+rVV10 single point on a slab in our DFT code, with a search for lower electronic states, 2 runs (100 to 119 atoms): 253 to 392 s each on 16 vCPUs (AMD EPYC, Intel Xeon).", "optB88-vdW single point on a slab in our DFT code, with a search for lower electronic states, 2 runs (100 to 119 atoms): 78 to 263 s each on 16 vCPUs (AMD EPYC, Intel Xeon).", "RPBE single point on a slab in our DFT code, with a search for lower electronic states, 2 runs (100 to 119 atoms): 63 to 176 s each on 16 vCPUs (AMD EPYC, Intel Xeon).", "searches for saddles and their ends with a learned potential, and not DFT (119 atoms): 8 s on one shared H100.", "rev-vdW-DF2 force constants of an adsorbate by finite differences in our DFT code, 4 runs (119 atoms): 889 to 1,832 s each on 16 vCPUs (AMD EPYC)."]}